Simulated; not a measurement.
{"formula": "Y5In", "space_group": "P4/mmm", "property": "magnetic ground state among collinear orders", "method": {"name": "r²SCAN", "program": "dft", "known_error": "On metals with no moment on V to Ni or in an f shell in our tests, it told rightly whether a magnet has a net moment or is an antiferromagnet in 4 of 7, gave moments to 7 of 18 that have no magnetic order, and made weak magnets' moments several times too large. Its competing phases and elements may have used any of our builds. Put on one zero, their energies agreed within 0.13 meV per atom in nine of ten, but about one magnetic run in fifty ended in another state."}, "notes": ["The moments are spins alone, and a site's is that within a sphere whose radius is about 0.4 of its atom's shortest bond.", "A label such as Y2 counts that element's sites, in the structure's order.", "r²SCAN can give a metal moments that are too large, or that the real one lacks, and can choose the wrong order."], "caution": "Some of these results are doubtful; see the notes after them.", "values": {"magnetic_order": "antiferromagnetic", "kind_of_order_is_decided_in_this_method": false, "net_moment_μB_per_formula_unit": 0.0, "site_moments_μB": {"Y2": [0.34, -0.34], "Y3": [0.06, -0.06]}, "list_of_orders": [{"order": "spins opposed in none of the Y1–Y1 pairs at 3.76 Å, none of the Y2–Y2 pairs at 3.76 Å, all at 3.78 Å and all of the Y1–Y2 pairs at 4.77 Å (0.3 to 0.6 μB on Y)", "energy_meV_per_magnetic_atom": -1.5}, {"order": "spins opposed in none of the Y1–Y1 pairs at 3.76 Å, none of the Y2–Y2 pairs at 3.76 Å, none at 3.78 Å and all of the Y1–Y2 pairs at 4.77 Å (0.3 to 0.6 μB on Y)", "energy_meV_per_magnetic_atom": 0}, {"order": "the ground state's order (spins opposed in none of the Y2–Y2 pairs at 3.76 Å and all at 3.78 Å)", "energy_meV_per_magnetic_atom": 5.6}]}, "structure": {"cell": {"a": 3.748, "c": 13.286}, "sites": [["Y", "1a", 0, 0, 0], ["Y", "2g", 0, 0, 0.356], ["Y", "2h", 0.5, 0.5, 0.1758], ["In", "1d", 0.5, 0.5, 0.5]], "relaxed_in": "r²SCAN", "starting_structure": "a calculated one from the Alexandria database"}, "ground_state": {"method": "r²SCAN", "program": "dft", "energy_above_hull_meV_per_atom": 55}, "notes_on_the_results": {"notes": ["By their coarse meshes of k-points, the list's energies can be several meV off.", "The magnetic order is undecided, since the lowest states are too close to rank with confidence. One of them has a net moment of 0.6 μB per formula unit, and the values are for another. Spins are parallel out to 3.75 Å, and opposed in all of the Y2–Y2 pairs at 3.83 Å and in none at 5.30 Å. The spins form alternating (001) layers, 3.8 to 9.5 Å apart.", "This is the lowest state found from 18 collinear starts. The list's distances and energies, per magnetic atom, are from rougher runs with fewer k-points, on the structure relaxed from parallel spins. With the two compared states relaxed and with the full k-points, this state lies 2.6 meV per magnetic atom below the state that parallel spins led to. The order that is lowest in the list ends 0.7 meV per magnetic atom above this one. Some spins of a parallel start turned over by themselves, so there is no relaxed parallel state to compare with. The list leaves out further states, from +99 up. The atoms that count as magnetic here are 2/5 of the Y."]}}